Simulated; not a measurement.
{"formula": "KYTe2", "space_group": "R-3m", "property": "effective masses", "method": {"name": "r²SCAN+rVV10 without spin–orbit coupling or phonons, as the bare bands' conductivity masses, averaged over each edge's carriers at 300 K", "program": "The DFT code and BoltzTraP2 26.3.1", "known_error": "In our tests against HSE06 with spin–orbit coupling, r²SCAN's mean masses were 8% off for the electrons of 12 semiconductors and 13% off for the holes of nine, which were mostly too light."}, "notes": ["A carrier's mass is the harmonic mean over directions.", "The distance to the next band is the least at one k-point, among the states within 0.1 eV of the edge.", "Spin–orbit coupling on its heavy atoms can change the masses markedly.", "Spin–orbit coupling splits a degenerate valence top, and can make the holes' density-of-states mass lighter.", "Coordinates of k are in the reciprocal axes of the conventional cell.", "The remaining notes are on the crystal's structure and ground state.", "The gap in r²SCAN+rVV10 is typically 20 to 30% too narrow, by our tests.", "With spin–orbit coupling a gap in r²SCAN+rVV10 is usually too narrow, so it needn't be nearer the real one than the gap without."], "values": {"electron_mass_mₑ": 0.5, "electron_masses_by_direction_mₑ": {"in the ab plane": 0.43, "along c": 0.75}, "electron_density_of_states_mass_mₑ": 1.4, "effective_density_of_conduction_states_at_300_K_per_cm3": 4.1e+19, "conduction_bottom_at": "zone-boundary point k = (0, 0.5, 1)", "distance_to_the_next_conduction_band_eV": 1.85, "hole_mass_mₑ": 0.53, "hole_masses_by_direction_mₑ": {"in the ab plane": 0.38, "along c": 2.3}, "hole_density_of_states_mass_mₑ": 1.0, "effective_density_of_valence_states_at_300_K_per_cm3": 2.7e+19, "valence_top_at": "Γ", "distance_to_the_next_valence_band_eV": 0.0}, "structure": {"cell": {"a": 4.464, "c": 24.301}, "sites": [["K", "3a", 0, 0, 0], ["Y", "3b", 0, 0, 0.5], ["Te", "6c", 0, 0, 0.2373]], "relaxed_in": "r²SCAN+rVV10", "starting_structure": "a calculated one from the Materials Project"}, "ground_state": {"method": "r²SCAN+rVV10", "program": "dft", "energy_above_hull_meV_per_atom": 0, "magnetic_order": "none"}, "notes_on_the_results": {"notes": ["Two bands meet at the valence top."]}, "run_times": {"this_property": ["r²SCAN+rVV10 single point with band energies, 4 runs (4 atoms, 64 k-points): from 6 s (bands at 50 k-points) to 13 s (bands at 251 k-points) on 4 vCPUs (AMD EPYC), summing to 40 s.", "r²SCAN+rVV10 single point with band energies, 2 runs (4 atoms, 64 k-points, bands at 320 k-points): 5 to 7 s each on 16 vCPUs (AMD EPYC).", "BoltzTraP2, band interpolation and Boltzmann transport (4 atoms, 4 bands, 719 irreducible k-points): 28 s on 4 vCPUs (AMD EPYC).", "Together these used 7.7 vCPU-minutes."]}}